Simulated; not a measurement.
{"formula": "WOF4", "space_group": "P-1", "property": "relaxed structure and ground state", "method": {"name": "BLYP", "program": "dft", "in_general": "The crystal is relaxed with density functional theory in a plane-wave PAW code, using BLYP, a GGA functional, with spin. DFT starts from a learned potential's guess (PET-MAD or PET-OMat) where that lies near the starting structure, and from the starting structure too where the guess goes far. A few collinear magnetic orders are tried wherever a moment survives, and the relaxation keeps the starting symmetry unless such an order lowers it. All this is at 0 K, for perfectly ordered crystals, without zero-point energy, spin–orbit coupling, a Hubbard U or long-range dispersion forces.", "caveats": ["The real crystal has rings of four W joined through F, with O and F mixed on outer sites. This is an ordered model of it, in P-1."]}, "caution": "Some of these results are doubtful; see the notes after them.", "values": {"volume_Å3_per_atom": 66.13, "density_g_per_cm3": 1.15, "formation_energy_eV_per_atom": -2.745, "band_gap_eV": 4.59, "least_direct_gap_eV": 4.59, "magnetic_order": "none"}, "structure": {"cell": {"a": 10.144, "b": 12.898, "c": 13.102, "alpha": 111.55, "beta": 86.1, "gamma": 87.89}, "sites": [["W", "2i", 0.0155, 0.1298, 0.3417], ["W", "2i", 0.16, 0.7968, 0.3212], ["O", "2i", 0.0798, 0.1102, 0.2127], ["O", "2i", 0.2203, 0.6668, 0.3049], ["F", "2i", 0.0118, 0.2283, 0.7218], ["F", "2i", 0.0627, 0.7257, 0.613], ["F", "2i", 0.0763, 0.845, 0.4715], ["F", "2i", 0.0709, 0.9858, 0.3481], ["F", "2i", 0.1575, 0.1839, 0.4257], ["F", "2i", 0.1506, 0.9286, 0.6834], ["F", "2i", 0.2152, 0.8026, 0.185], ["F", "2i", 0.7031, 0.1151, 0.6148]], "relaxed_in": "BLYP", "starting_structure": "a guess, made by exchanging O and F in an entry of the Crystallography Open Database", "before_relaxation": {"space_group": "P-1", "cell": {"a": 5.15, "b": 8.676, "c": 8.676, "alpha": 112.42, "beta": 93, "gamma": 93}, "sites": [["W", "2i", 0, 0.2059, 0.2941], ["W", "2i", 0.2649, 0.7368, 0.2368], ["O", "2i", 0.1081, 0.1684, 0.1078], ["O", "2i", 0.3448, 0.5554, 0.228], ["F", "2i", 0.0782, 0.3331, 0.8331], ["F", "2i", 0.1081, 0.6078, 0.6684], ["F", "2i", 0.1285, 0.7816, 0.4734], ["F", "2i", 0.1285, 0.9734, 0.2816], ["F", "2i", 0.3103, 0.2844, 0.4224], ["F", "2i", 0.3103, 0.9224, 0.7844], ["F", "2i", 0.3448, 0.728, 0.0554], ["F", "2i", 0.4419, 0.1355, 0.6355]]}}, "notes_on_the_results": {"notes": ["Relaxed WOF₄: space group P-1, 24 atoms in the primitive cell, 66.13 Å³ per atom, 1.15 g/cm³", "Neighbours: W1 and W2 have 1 O at 1.69 Å and 5 F (4 at 1.86 to 1.95 and 1 at 2.46 Å) [WOF₅ octahedron, uneven bonds, angles 78 to 102°]. O1 and O2 have 1 W at 1.69 Å. F1, F2, F5, F6, F7 and F8 have 1 W at 1.86 to 1.87 Å. F3 and F4 have 2 W (1 at 1.95 and 1 at 2.46 Å) (169° apart).", "The strongest bonds, judged by their lengths, form separate W₄O₄F₁₆ groups, and the shortest contact between those is F–F at 5.56 Å.", "DFT ends in this structure from the starting structure.", "Formation energy: −2.745 eV per atom, from bcc W (space group Im-3m), O₂ molecules and F₂ molecules.", "Magnetism: no moments survive from a start with parallel spins.", "Band gap (BLYP): 4.59 eV, direct, at the zone-boundary point k = (0, 0.5, 0). The valence bands are as high at Γ, to within 0.01 eV. Here k is in the reciprocal axes of the conventional cell."], "on_the_method": {"caveats": ["Its layers, chains or molecules are all but unbound in this functional, so its volume probably depends on where the relaxation stopped."]}}, "run_times": {"this_calculation": ["The learned potential PET-MAD, first guess at the structure, which DFT may not use (24 atoms): 15 s on 4 vCPUs (AMD EPYC).", "BLYP single point, 2 runs (24 atoms, 36 k-points, spin-polarised): 5 to 12 s each on 16 vCPUs (AMD EPYC).", "BLYP relaxation, unconverged (24 atoms, 36 k-points, 30 steps): 5.0 min on 16 vCPUs (Intel Xeon).", "BLYP relaxation, 7 runs (24 atoms): from 8 s (8 k-points, 2 steps) to 80 s (12 k-points, 17 steps) on 16 vCPUs, summing to 3.3 min.", "BLYP single point with band energies, 2 runs (24 atoms, 8 k-points): 21 s (bands at 60 k-points) and 31 s (bands at 62 k-points) on 16 vCPUs (AMD EPYC).", "Together these used 2.5 vCPU-hours."]}}